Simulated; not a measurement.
{"formula": "TmMnO3", "space_group": "Pnma", "property": "magnetic ground state among collinear orders", "method": {"name": "r²SCAN+U (U = 1.7 eV on Mn)", "program": "our DFT code", "known_error": "On oxides and halides with a U in our tests, it told rightly whether a magnet has a net moment or is an antiferromagnet in 158 of 184, missed measured ordered moments by 0.3 μB on average, and gave an order to 10 of 11 that really have none. Its competing phases and elements may have used one too. Put on one zero, their energies agreed within 0.13 meV per atom in nine of ten, but about one magnetic run in fifty ended in another state."}, "notes": ["The moments are spins alone, and a site's is that within a sphere whose radius is about 0.4 of its atom's shortest bond.", "A label such as O2 counts that element's sites, in the structure's order.", "A real form can lie above another if it is made at high pressure or temperature. DFT can also misrank two forms, as r²SCAN puts rutile above anatase, and hcp Co above bcc.", "Tm is calculated as trivalent, with its 4f electrons held in the core, so their moment and levels are left out. Its PAW file is pslibrary's, regenerated with an added f projector that was set by agreement with VASP.", "Tm's empty 4f level may really lie below the conduction band, and narrow the gap.", "In our tests on oxides, the gap in r²SCAN with a U missed measured ones by 0.5 eV on average, and was about as often too wide as too narrow."], "caution": "Some of these results are doubtful; see the notes after them.", "values": {"magnetic_order_without_4f_moments": "ferromagnetic", "kind_of_order_is_decided_in_this_method": true, "net_moment_without_4f_moments_μB_per_formula_unit": 4.0, "magnetisation_without_4f_moments_T": 0.85, "site_moments_without_4f_moments_μB": {"Mn": 3.34, "O2": 0.04}, "list_of_orders": [{"order": "parallel spins", "energy_meV_per_magnetic_atom": 0}, {"order": "spins opposed in half of the Mn–Mn pairs at 3.66 Å, none at 3.89 Å and none at 5.21 Å", "energy_meV_per_magnetic_atom": 2.1}, {"order": "spins opposed in all of the Mn–Mn pairs at 3.66 Å, none at 3.89 Å and none at 5.21 Å", "energy_meV_per_magnetic_atom": 4.0}, {"order": "spins opposed in none of the Mn–Mn pairs at 3.66 Å, 1/4 at 3.89 Å and half at 5.21 Å", "energy_meV_per_magnetic_atom": 6.6}, {"order": "spins opposed in none of the Mn–Mn pairs at 3.66 Å, all at 3.89 Å and none at 5.21 Å", "energy_meV_per_magnetic_atom": 32}]}, "structure": {"cell": {"a": 5.778, "b": 7.32, "c": 5.205}, "sites": [["Tm", "4c", 0.0856, 0.25, 0.4806], ["Mn", "4a", 0, 0, 0], ["O", "4c", 0.4546, 0.25, 0.6239], ["O", "8d", 0.1713, 0.5581, 0.6978]], "relaxed_in": "r²SCAN+U (U = 1.7 eV on Mn)", "starting_structure": "a calculated one from the Materials Project"}, "measured": ["The measured magnetic order of its Mn atoms is antiferromagnetic, in an E-type pattern of the Mn moments, at 2 K, by neutron diffraction, on a powder (Pomjakushin et al., arXiv:0901.0787, 2009).", "The measured ordered moment of its Mn atoms is 3.75 μB, at 2 K, by neutron diffraction, on a powder (Pomjakushin et al., arXiv:0901.0787, 2009).", "A real order can be non-collinear, or repeat over a longer distance than any of the few arrangements that are calculated.", "An ordered moment that is measured by neutrons includes the orbital part, and in an antiferromagnet is lowered by zero-point fluctuations of the spins, while a calculated one is the spin within a sphere."], "ground_state": {"method": "r²SCAN+U", "program": "our DFT code", "energy_above_hull_meV_per_atom": 30}, "notes_on_the_results": {"notes": ["By their coarse meshes of k-points, the list's energies can be several meV off.", "The crystal lies 30 meV per atom above another structure of this formula, one from the Materials Project in space group P6_3cm.", "The pairs that O bridges at over 140° are Mn–O–Mn at 3.89 Å (142°).", "This is the lowest state found from 18 collinear starts. The list's distances and energies, per Mn, are from rougher runs with fewer k-points, on the structure relaxed from parallel spins. With the two compared states relaxed and with the full k-points, the best other state of short period lies 3.8 meV per Mn higher. An order that turns over less often, as with two layers up and two down, lies closer to parallel spins, at +2.1 meV per Mn with the full k-points, but isn't counted as the best other state. The gap depends on the magnetic order: on the k-points of the final runs in r²SCAN+U, an order with opposed spins at +3.8 meV per Mn has a gap about 0.8 eV wider than the given order's. The list leaves out further states, from +12.3 up.", "The electrons with a U may settle in several states, and this is the lowest that a search found in this cell."]}}